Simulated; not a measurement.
{"formula": "Mg5Pd6Sn", "space_group": "Cmmm", "property": "optical response and colour of a metal", "method": {"name": "r²SCAN", "program": "dft", "known_error": "In our tests on 21 metals, its reflectance near 633 nm missed the measured one by 4 percentage points in the median, but by 19 to 28 in copper, TiN and AuAl₂, and in an earlier test by 38 in VN."}, "notes": ["The spectrum is that of independent particles, without local fields or spin–orbit coupling. The free electrons' damping isn't calculated, but taken as 0.1 eV. The transitions between bands are smeared by 0.1 eV, and their lifetimes, which would smooth peaks and dips, are left out.", "A reflectance is a flat surface's at normal incidence, and the colour is that of its mirror reflection in daylight. They and ε are means over polarisations. The film is free-standing and has that mean ε, and the sunlight is AM1.5G. The sphere is far smaller than the wavelength, and a value for a range is a mean over photon energy. The dip is the lowest clear local minimum from 390 to 750 nm, and its place is only rough.", "The lowest plasmon is taken as the first energy at which ε₁ rises through zero with an ε₂ under 2, or under 5 if that zero is sharp. The strongest peak of energy loss can lie far higher. Over 8 eV ε₁ often grazes zero, so the plasmon can be many eV wide, and another zero could have counted. Its energy hasn't been tested against measurement."], "structure": {"cell": {"a": 4.547, "b": 13.636, "c": 6.218}, "sites": [["Mg", "2a", 0, 0, 0], ["Mg", "4i", 0, 0.3329, 0], ["Mg", "4j", 0, 0.3314, 0.5], ["Pd", "4l", 0, 0.5, 0.249], ["Pd", "8n", 0, 0.167, 0.2501], ["Sn", "2d", 0, 0, 0.5]], "relaxed_in": "r²SCAN", "starting_structure": "a calculated one from the Alexandria database"}, "values": {"unscreened_plasma_energy_of_free_electrons_eV": 6.27, "least_unscreened_plasma_energy_over_polarisations_eV": 5.47, "polarisation_of_plasmon_and_onset": "along a", "lowest_plasmon_eV": 12.16, "interband_onset_eV": null, "reflectance_percent": {"450 nm": 39, "550 nm": 58, "633 nm": 71, "650 nm": 74}, "permittivity_at_633_nm": {"ε1": -8.6, "ε2": 6.1}, "dip_in_reflectance": {"wavelength_nm": 410, "reflectance_percent": 38}, "interband_ε2": {"0.5 eV": 84, "0.75 eV": 37, "1 eV": 16, "1.25 eV": 8.9, "1.5 eV": 5.8, "2 eV": 5.7, "3 eV": 7.2, "5 eV": 4.9}, "plasmonic_quality_−ε1/ε2_at_633_nm": 1.4, "colour_CIELAB": {"L*": 81, "a*": 3, "b*": 19, "C*": 20}, "sunlight_absorbed_by_an_opaque_piece_percent": 27, "daylight_through_a_10_nm_film_percent": 50, "width_of_hyperbolic_range_eV": 0.0, "absorption_of_a_small_sphere_in_water_um2_per_um3": {"400 to 700 nm": 34, "700 to 1350 nm": 2.7}, "mean_interband_ε2_from_800_to_2500_nm": 25}, "ground_state": {"method": "r²SCAN", "program": "dft", "energy_above_hull_meV_per_atom": 3, "magnetic_order": "none"}, "notes_on_the_results": {"notes": ["The free electrons' plasma energy is 6.27 eV (6.7 along a, 6.6 along b and 5.5 along c). The plasmon is given for light polarised along a, where the crystal conducts best. That polarisation's ε₁ first rises through zero at 2.95 eV, but with an ε₂ of 7.8 that is too damped to count as a plasmon. The lowest zero that is sharp, or has little loss, is the plasmon at 12.16 eV.", "Up to 8 eV, the mean ε₂ of the transitions between bands has a local peak of 8.9 at 3.4 eV. For light polarised along a, the ε₂ of the transitions between bands is already over 1 at 0.3 eV, the lowest energy that is looked at, so no onset is given. A clear window, in which it stays under 1 just above the plasmon, is looked for only where the plasmon lies under 5 eV.", "At 633 nm, depending on the polarisation, it reflects 72% along a, 73% along b and 67% along c, a contrast of 6 points.", "Between 0.5 and 5 eV, a small sphere of it in water absorbs with its most prominent peak at 2.53 eV, where its cross-section for each volume is 44 μm² per μm³ and ε is −3.0 + 5.9i for the polarisation that absorbs most. By 5 eV that cross-section has risen further, to 92. The sphere's plasmon needs ε₁ near −3.5 and a small ε₂.", "From 2.96 eV to 3.26 eV, ε₁ is negative for one polarisation and positive for another, and that is the widest of several such stretches. But to count as hyperbolic it has to be larger in size than ε₂ in both, and no such range is 0.05 eV wide. Within that stretch it comes nearest at 3.21 eV, where ε is −0.26 + 8.7i along a, 0.27 + 8.3i along b and −0.05 + 8.3i along c.", "The remaining notes are on the crystal's structure and ground state.", "The crystal's relaxation began in space group P2/m with 12 atoms in the primitive cell, and ended within 0.03 Å of the higher symmetry of space group Cmmm."]}, "run_times": {"this_property": ["r²SCAN single point with independent-particle optics (12 atoms, 320 k-points, 88 empty bands, k·p interpolation between the k-points): 40 min on 16 vCPUs (AMD EPYC)."]}}